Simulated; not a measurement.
{"formula": "Y6MoO12", "space_group": "R-3", "property": "Seebeck coefficient against doping and temperature", "of": {"carriers": "holes"}, "method": {"name": "Boltzmann equation at a constant relaxation time, on r²SCAN's bands with spin–orbit coupling", "program": "The DFT code and BoltzTraP2 26.3.1", "known_error": "In our only tests with gaps over 1 eV in r²SCAN, on three oxides and TiCoSb, whose gaps reach 2.2 eV, it fell short of all 14 measured coefficients, typically by a third."}, "notes": ["BoltzTraP2 interpolated the bands from 152 k-points that symmetry leaves distinct, and misses further points near the edges by about 1 meV.", "Each mass is that of one parabolic band with as many holes and the same conductivity or Seebeck coefficient.", "The values without an axis are for grains of all orientations side by side.", "While one sign of carrier conducts, the coefficient depends on how the relaxation time changes with energy, and not on its length. The second set of values has scattering in proportion to the density of states, which in doped crystals missed measurements by more, nearly always falling short, and sometimes had the wrong sign.", "Doping only moves the Fermi level in the static crystal's bands, which is crude at 10²¹ per cm³. Phonon drag and polarons are left out, and whether the crystal can be so doped or so heated isn't calculated.", "The remaining notes are on the crystal's structure and ground state.", "The gap in r²SCAN is typically 20 to 30% too narrow, by our tests."], "caution": "Some of these results are doubtful; see the notes after them.", "values": {"net_doping_per_cm3": [1e+18, 1e+19, 1e+20, 1e+21], "seebeck_coefficient_microvolt_per_K": {"300 K": [768, 569, 372, 178], "600 K": [823, 624, 426, 227], "900 K": [847, 649, 450, 251]}, "seebeck_coefficient_with_scattering_by_density_of_states_microvolt_per_K": {"300 K": [721, 523, 326, 144], "600 K": [821, 623, 425, 234], "900 K": [868, 670, 471, 276]}, "seebeck_coefficient_by_axis_microvolt_per_K": {"a": {"300 K": [768, 569, 371, 177], "600 K": [821, 622, 424, 225], "900 K": [842, 644, 446, 245]}, "c": {"300 K": [769, 571, 373, 179], "600 K": [834, 635, 437, 240], "900 K": [870, 672, 473, 276]}}, "conductivity_over_relaxation_time_1e18_per_ohm_m_s": {"300 K": [0.0069, 0.069, 0.68, 6.0], "600 K": [0.0043, 0.043, 0.43, 4.0], "900 K": [0.0033, 0.033, 0.33, 3.1]}, "conductivity_over_relaxation_time_by_axis_1e18_per_ohm_m_s": {"a": {"300 K": [0.0088, 0.087, 0.86, 7.6], "600 K": [0.0055, 0.055, 0.54, 5.1], "900 K": [0.0041, 0.041, 0.41, 3.9]}, "c": {"300 K": [0.0031, 0.031, 0.31, 2.7], "600 K": [0.0021, 0.021, 0.2, 1.9], "900 K": [0.0017, 0.017, 0.17, 1.6]}}, "fermi_level_below_the_valence_band_top_eV": {"300 K": [-0.18, -0.12, -0.06, 0.01], "600 K": [-0.41, -0.29, -0.17, -0.05], "900 K": [-0.65, -0.47, -0.29, -0.11]}, "conductivity_mass_in_electron_masses": {"300 K": [4.1, 4.1, 4.1, 4.7], "600 K": [6.5, 6.5, 6.5, 7.0], "900 K": [8.5, 8.5, 8.6, 9.0]}, "seebeck_mass_in_electron_masses": {"300 K": [8.4, 8.4, 8.3, 7.9], "600 K": [6.4, 6.4, 6.4, 6.1], "900 K": [5.2, 5.2, 5.1, 4.9]}, "highest_power_factor_over_relaxation_time_1e10_W_per_m_K2_s": {"300 K": 19, "600 K": 21, "900 K": 20}, "doping_at_that_power_factor_per_cm3": {"300 K": 9e+20, "600 K": 1e+21, "900 K": 1e+21}, "seebeck_coefficient_at_that_power_factor_microvolt_per_K": {"300 K": 187, "600 K": 227, "900 K": 251}, "gap_of_these_bands_eV": 2.62}, "structure": {"cell": {"a": 9.75, "c": 9.326}, "sites": [["Y", "18f", 0.0424, 0.2551, 0.6439], ["Mo", "3a", 0, 0, 0], ["O", "18f", 0.032, 0.2235, 0.4003], ["O", "18f", 0.0382, 0.1828, 0.888]], "relaxed_in": "r²SCAN", "starting_structure": "a calculated one from the Materials Cloud three-dimensional crystals database, as copied in the data set Massive Atomic Diversity"}, "ground_state": {"method": "r²SCAN", "program": "dft", "energy_above_hull_meV_per_atom": 0, "magnetic_order": "none"}, "notes_on_the_results": {"notes": ["The bands have a gap of 2.62 eV, against a gap of 2.63 eV without spin–orbit coupling.", "Within 0.3 eV of their top, the valence bands have maxima at a point near k = (0.47, −0.4, 0.17) (6 valleys), at the zone-boundary point k = (0.5, 0.5, 0) (3 valleys, 0.07 eV lower), at Γ (one valley, 0.16 eV lower) and at the zone-boundary point k = (0, 1, 0.5) (one valley, 0.29 eV lower). Here k is in the reciprocal axes of the conventional cell. Valleys with a barrier of under 15 meV between them count as one.", "The highest power factor is sought among the dopings of 10¹⁷ to 10²¹ per cm³ that give the coefficient the carriers' own sign, and leave the Fermi level within 0.5 eV of the gap. At 600 and 900 K it is still rising at one of those limits."]}, "run_times": {"this_property": ["r²SCAN+SOC single point with band energies, 2 runs (19 atoms, 54 k-points): 92 s (bands at 32 k-points) and 1.8 min (bands at 160 k-points) on 16 vCPUs (AMD EPYC).", "BoltzTraP2, band interpolation and Boltzmann transport (19 atoms, 15 bands, 152 irreducible k-points): 5 s on 4 vCPUs (Intel Xeon).", "BoltzTraP2, band interpolation and search for valleys (19 atoms, 15 bands, 152 irreducible k-points): 2 s on 4 vCPUs (Intel Xeon).", "Together these used 54 vCPU-minutes."]}}